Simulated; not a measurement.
{"formula": "Sc6C2NSe3", "space_group": "C2/m", "property": "plasma frequency and Fermi velocity", "method": {"name": "r²SCAN", "program": "The DFT code and BoltzTraP2 26.3.1", "known_error": "In our tests on 28 metals, its plasma frequencies missed the measured ones by 13% in the median and were mostly too high, most of all in the magnets Fe and FeSn, at 1.7 and 2.6 times the measured."}, "notes": ["BoltzTraP2 interpolated the bands from 336 irreducible k-points. The sums over the Fermi surface are at 300 K, without spin–orbit coupling. The plasma frequency is Drude's, unscreened. All electrons are taken to have one mean free path λ, which isn't calculated. Correlations that make electrons heavier are left out."], "values": {"plasma_frequency_eV": 3.01, "rms_fermi_velocity_1e5_m_per_s": 4.96, "resistivity_times_mean_free_path_1e-16_ohm_m2": 28.0, "lowest_plasma_frequency_eV": 2.4, "highest_plasma_frequency_eV": 3.3, "resistivity_times_mean_free_path_along_best_axis_1e-16_ohm_m2": 24.0, "resistivity_times_mean_free_path_along_worst_axis_1e-16_ohm_m2": 38.1}, "structure": {"cell": {"a": 6.031, "b": 10.444, "c": 6.408, "beta": 108.28}, "sites": [["Sc", "4i", 0.2678, 0, 0.8026], ["Sc", "8j", 0.2324, 0.1667, 0.1972], ["C", "4g", 0, 0.3333, 0], ["N", "2a", 0, 0, 0], ["Se", "2d", 0, 0.5, 0.5], ["Se", "4h", 0, 0.1668, 0.5]], "relaxed_in": "r²SCAN", "starting_structure": "a calculated one from the Alexandria database"}, "ground_state": {"method": "r²SCAN", "program": "dft", "energy_above_hull_meV_per_atom": 22, "magnetic_order": "none"}, "notes_on_the_results": {"notes": ["The plasma frequency is 3.30 eV at 3° from a, 3.24 along b and 2.40 at 3° from the normal to the ab plane, with a root mean square of 3.01. On their own k-mesh, these sums have 0.23 states per eV and atom at the Fermi level.", "The resistivity times λ is 24.0 × 10⁻¹⁶ Ω m² at 6° from a, 25.5 along b and 38.1 at 6° from the normal to the ab plane, with a harmonic mean of 28.0."]}, "run_times": {"this_property": ["r²SCAN single point with band energies, 3 runs (12 atoms, 240 k-points): from 12 s (bands at 129 k-points) to 20 s (bands at 320 k-points) on 16 vCPUs (AMD EPYC), summing to 46 s.", "BoltzTraP2, band interpolation and Boltzmann transport, 2 runs (12 atoms, 3 bands): 3 s (129 irreducible k-points) and 3 s (336 irreducible k-points) on 4 vCPUs (AMD EPYC).", "Together these used 13 vCPU-minutes."]}}